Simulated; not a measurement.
{"material": "amorphous SiO₂/largely crystalline HfO₂ with an oxide layer of Al, at 10.9×10¹⁴ cations/cm²", "family": "thinner and thicker dipole layers between amorphous silica and largely crystalline hafnia", "design": {"dopant": "Al", "codopant": null, "share": 50, "cations": 12}, "added_cations_1e14_per_cm2": {"Al": 10.88}, "method": "Learned potentials made this structure. NEP89 quenched the two films, and PET-MAD relaxed them, and then, with every mass set to 25 u, melted the middle of the stack at 5000 K, held it at 3200 K for 4.5 ps, cooled it to 1400 K in 9 ps and then to 100 K, and relaxed it. r²SCAN at 500 eV (PAW, Γ point, dipole correction) then relaxed it for up to 12 steps, towards 0.12 eV/Å. Atoms tagged 0 stayed where the potentials put them, and those tagged 2 moved as one body. The undoped stacks' and crystalline oxides' values were calculated beforehand in the DFT code, with the same PAW files. A threshold shift is the vacuum step of a blank, which is the same stack with a layer of HfO₂, less this stack's. The blank's layer has as many cations as this one. What HSE06 adds to the blank is taken from a blank with eight. No cell was tested for whether bonds still join the silica to the hafnia.", "check_against_measurements": "At this dose the method failed its check. With La, Al and Y, mean shifts from the blank were 0.37 V off, where predicting no shift gives 0.29, though the three came out in the measured order. From the stack with no layer, which wasn't the check's zero, they were 0.20 V off. The measured values were interpolated or scaled from other doses, and the other elements and quantities are unchecked at this one. Measured with Al alone, in other stacks: +40 mV for each 10¹⁴/cm² (Suarez-Segovia et al., IEEE Electron Device Letters), and +0.12 V for 0.56 nm of its oxide (Zheng et al., IEEE Transactions on Electron Devices, 2022).", "limits": "There is no silicon channel, gate metal or fixed charge, and the layer was put at the interface by hand. The potentials have no explicit long-range electrostatics. PET-MAD's energies favour large dipoles more than r²SCAN's do, so it probably exaggerates differences between layers. The slab's free faces can set its gap. The melt's height is fixed by an assumed volume for each oxide, which the added thickness mostly repeats.", "note": "This is one small glass. Its step scatters from glass to glass by 0.6 to 1.2 V, depending on the layer, so only the mean of many is a prediction. A state's shares are as the DFT code divides it among the atoms, and another division would give other shares.", "zero_of_the_shifts": "The blank only adds HfO₂ to HfO₂, which should shift nothing, yet its vacuum step lies 0.41 ± 0.05 V from that of the stack with no layer, for an unknown cause. So the zero of these shifts is unsure by about that much, and those from the blank were mostly more negative than the measured ones.", "threshold_shift_of_all_cells_V": {"mean": 0.295, "standard_error": 0.088, "cells": 125, "mean_from_the_stack_with_no_layer": 0.718}, "r2SCAN": {"vacuum_step_hafnia_less_silica_eV": -2.153, "slab_gap_eV": 3.978, "highest_filled_state_shares": {"O": 0.95, "Si": 0.01, "Hf": 0.02, "Al": 0.02}, "lowest_empty_state_shares": {"O": 0.44, "Si": 0.0, "Hf": 0.56, "Al": 0.0}, "threshold_shift_V": 1.056, "largest_force_left_eV_per_angstrom": 0.064, "dopants": {"Al": {"effective_coordination_number": 4.07, "oxygen_bond_angstrom": 1.789, "share_of_its_oxygens_on_Si": 0.45, "share_of_its_oxygens_on_Hf": 0.62}}, "Si_O_Si_bridges": 38, "oxygens_on_one_Si": 20, "O_O_bonds": 0}, "structure_from_the_learned_potentials": {"cell_angstrom": [10.5, 10.5, 30.0], "elements": "O O Si O Si Si Si O O O O Si O O O O O O O Si O Si O Si O Si Si O O Si O Si O O O O O Si O O Si O Si Si O O Si O O O O Si Si O O O Si O Si O O O O O O O O Si O Si Si O O O O O Hf O O Hf Hf Hf O O Hf O O O O O Hf O O Hf Hf Hf Hf O O O O O Hf O Hf O O O Hf O O O O O O O Hf Hf Hf Hf Hf O Hf Hf O O O O O O Hf O O Hf O O O Hf O O Hf O O O O O O O O Al O O Al O Al O O Al O O Al O Al Al Al O O Al O O Al Al Al O", "tags": "101011100100100101101010100100100100001110111010000001001110011101100010112121111111211222211212121111211221211222221111112121111111211112211111111111111111111111111111111111", "positions_angstrom": [[3.664, 1.348, 10.068], [4.858, 1.587, 7.694], [4.778, 6.551, 9.552], [4.294, 5.002, 6.772], [0.098, 4.67, 11.842], [4.623, 1.256, 11.382], [0.67, 7.497, 11.413], [9.667, 4.363, 6.176], [8.791, 8.791, 8.32], [5.064, 2.842, 11.828], [9.619, 6.216, 7.84], [8.195, 3.984, 6.797], [3.842, 5.381, 10.161], [8.882, 0.385, 5.225], [7.023, 5.058, 6.441], [9.858, 4.271, 10.457], [2.601, 3.229, 5.96], [3.689, 0.739, 12.595], [6.483, 4.554, 12.861], [2.325, 1.642, 6.061], [10.464, 6.271, 12.204], [7.65, 1.052, 6.071], [10.244, 7.679, 10.136], [9.894, 7.629, 8.576], [4.191, 3.063, 14.333], [5.708, 5.776, 7.029], [1.197, 8.036, 6.3], [0.809, 8.79, 12.397], [0.794, 8.129, 7.898], [0.125, 5.529, 6.746], [5.544, 7.087, 10.881], [8.999, 10.402, 8.326], [2.305, 1.253, 7.664], [3.585, 5.653, 12.798], [0.942, 1.291, 5.319], [7.701, 0.554, 7.623], [5.988, 5.991, 8.616], [3.509, 1.893, 8.571], [6.014, 0.512, 11.081], [7.514, 7.048, 12.794], [2.8, 5.6, 11.364], [0.524, 9.231, 5.448], [0.968, 8.536, 14.005], [5.714, 9.251, 15.086], [1.352, 2.106, 14.119], [8.339, 3.732, 8.394], [4.502, 3.033, 15.941], [3.242, 3.494, 8.581], [4.696, 9.592, 7.137], [5.389, 7.23, 6.367], [7.774, 2.646, 6.018], [4.857, 0.524, 6.436], [4.173, 8.086, 7.045], [7.91, 5.897, 10.345], [3.883, 7.493, 8.538], [3.593, 0.827, 5.452], [8.357, 4.382, 9.886], [5.055, 9.274, 16.56], [7.159, 7.119, 11.11], [1.544, 5.079, 7.406], [6.196, 0.616, 5.538], [7.325, 3.379, 10.6], [7.467, 2.17, 12.94], [7.634, 8.541, 10.677], [0.556, 6.672, 5.68], [8.861, 0.356, 9.874], [1.687, 4.444, 11.484], [10.387, 0.167, 5.805], [2.803, 8.039, 6.184], [2.924, 4.26, 7.176], [6.683, 3.149, 12.024], [10.269, 0.291, 7.416], [3.048, 4.502, 20.269], [8.504, 1.076, 21.972], [6.089, 4.476, 22.951], [0.543, 4.533, 20.782], [1.814, 6.222, 23.928], [5.065, 6.223, 21.278], [2.495, 2.789, 18.518], [1.48, 6.232, 20.172], [8.873, 7.874, 16.441], [1.679, 6.186, 16.371], [9.712, 3.326, 15.911], [8.49, 7.859, 21.935], [9.499, 0.973, 23.706], [7.467, 2.731, 20.254], [8.26, 4.278, 18.068], [6.087, 0.975, 22.958], [8.285, 2.723, 24.052], [3.144, 7.974, 23.889], [6.977, 6.228, 22.333], [1.633, 8.165, 17.246], [2.2, 5.691, 18.307], [1.814, 9.719, 23.932], [4.032, 7.995, 22.001], [6.978, 2.724, 22.333], [1.591, 2.849, 20.283], [8.283, 6.218, 24.048], [7.422, 5.981, 20.307], [5.271, 7.296, 18.614], [2.509, 0.979, 20.485], [9.949, 6.267, 19.504], [9.501, 4.474, 23.693], [4.763, 8.414, 14.083], [6.472, 2.81, 18.314], [3.14, 0.971, 23.879], [0.062, 2.716, 22.99], [5.241, 5.755, 14.532], [6.977, 9.725, 22.336], [8.49, 4.428, 21.962], [4.998, 2.706, 21.537], [8.283, 9.719, 24.059], [0.062, 6.221, 22.992], [0.061, 9.719, 23.001], [6.087, 7.975, 22.96], [0.774, 4.469, 24.766], [4.065, 4.451, 22.066], [4.042, 0.974, 22.038], [3.844, 8.211, 17.706], [9.075, 4.499, 19.961], [9.56, 1.338, 16.602], [4.957, 1.642, 18.599], [9.499, 7.974, 23.702], [9.156, 8.18, 19.966], [3.142, 4.475, 23.878], [2.591, 6.29, 22.054], [1.0, 1.03, 16.896], [2.557, 9.586, 22.054], [10.144, 2.486, 19.721], [3.609, 6.907, 16.195], [2.853, 1.048, 14.34], [5.002, 9.744, 21.478], [0.774, 0.974, 24.775], [8.762, 0.967, 19.909], [0.625, 8.03, 20.684], [7.299, 8.53, 15.08], [8.808, 0.807, 14.978], [1.813, 2.72, 23.926], [0.773, 7.968, 24.773], [7.705, 9.737, 20.411], [1.786, 9.607, 20.07], [2.772, 10.117, 18.209], [8.229, 7.957, 18.232], [2.586, 2.809, 22.118], [1.961, 7.304, 14.354], [10.258, 10.074, 19.617], [8.059, 10.013, 12.728], [3.692, 1.565, 16.201], [3.762, 4.196, 16.731], [0.4, 3.501, 14.536], [1.431, 4.731, 15.156], [9.873, 8.221, 14.394], [3.489, 4.349, 18.466], [10.022, 3.898, 13.093], [8.963, 4.826, 16.523], [5.312, 4.467, 18.914], [10.104, 6.242, 16.705], [8.312, 8.511, 13.546], [1.623, 9.817, 14.855], [3.068, 7.994, 19.977], [7.621, 10.252, 10.973], [5.972, 0.238, 14.54], [3.34, 1.303, 17.97], [6.925, 5.847, 14.074], [1.152, 9.786, 16.753], [7.992, 5.841, 15.433], [2.176, 7.06, 11.048], [3.865, 6.95, 14.402], [9.87, 9.577, 16.748], [6.065, 2.973, 16.341], [4.724, 4.437, 13.394], [5.831, 6.02, 19.554], [7.5, 0.771, 13.888], [8.083, 1.357, 18.033]]}, "structure_after_r2SCAN": {"cell_angstrom": [10.5, 10.5, 30.0], "elements": "O O Si O Si Si Si O O O O Si O O O O O O O Si O Si O Si O Si Si O O Si O Si O O O O O Si O O Si O Si Si O O Si O O O O Si Si O O O Si O Si O O O O O O O O Si O Si Si O O O O O Hf O O Hf Hf Hf O O Hf O O O O O Hf O O Hf Hf Hf Hf O O O O O Hf O Hf O O O Hf O O O O O O O Hf Hf Hf Hf Hf O Hf Hf O O O O O O Hf O O Hf O O O Hf O O Hf O O O O O O O O Al O O Al O Al O O Al O O Al O Al Al Al O O Al O O Al Al Al O", "tags": "101011100100100101101010100100100100001110111010000001001110011101100010112121111111211222211212121111211221211222221111112121111111211112211111111111111111111111111111111111", "positions_angstrom": [[3.672, 1.305, 10.055], [4.858, 1.587, 7.694], [4.768, 6.533, 9.55], [4.294, 5.002, 6.772], [0.116, 4.498, 11.839], [4.612, 1.103, 11.367], [0.652, 7.347, 11.422], [9.667, 4.363, 6.176], [8.791, 8.791, 8.32], [5.069, 2.672, 11.871], [9.619, 6.216, 7.84], [8.195, 3.984, 6.797], [3.857, 5.334, 10.142], [8.882, 0.385, 5.225], [7.023, 5.058, 6.441], [9.829, 4.095, 10.487], [2.601, 3.229, 5.96], [3.667, 0.552, 12.563], [6.5, 4.344, 12.895], [2.325, 1.642, 6.061], [10.43, 6.101, 12.17], [7.65, 1.052, 6.071], [10.265, 7.615, 10.136], [9.894, 7.629, 8.576], [4.214, 2.802, 14.361], [5.708, 5.776, 7.029], [1.197, 8.036, 6.3], [0.78, 8.605, 12.453], [0.794, 8.129, 7.898], [0.125, 5.529, 6.746], [5.521, 7.043, 10.9], [8.999, 10.402, 8.326], [2.305, 1.253, 7.664], [3.59, 5.424, 12.797], [0.942, 1.291, 5.319], [7.701, 0.554, 7.623], [5.988, 5.991, 8.616], [3.509, 1.893, 8.571], [5.996, 0.341, 11.074], [7.457, 6.878, 12.832], [2.814, 5.463, 11.356], [0.524, 9.231, 5.448], [0.94, 8.286, 14.044], [5.684, 8.998, 15.14], [1.358, 1.826, 14.152], [8.339, 3.732, 8.394], [4.523, 2.736, 15.965], [3.242, 3.494, 8.581], [4.696, 9.592, 7.137], [5.389, 7.23, 6.367], [7.774, 2.646, 6.018], [4.857, 0.524, 6.436], [4.173, 8.086, 7.045], [7.848, 5.722, 10.423], [3.883, 7.493, 8.538], [3.593, 0.827, 5.452], [8.333, 4.24, 9.925], [5.062, 8.993, 16.631], [7.134, 6.984, 11.144], [1.544, 5.079, 7.406], [6.196, 0.616, 5.538], [7.328, 3.185, 10.612], [7.456, 1.953, 12.971], [7.681, 8.376, 10.686], [0.556, 6.672, 5.68], [8.833, 0.289, 9.896], [1.695, 4.307, 11.431], [10.387, 0.167, 5.805], [2.803, 8.039, 6.184], [2.924, 4.26, 7.176], [6.702, 2.952, 12.044], [10.269, 0.291, 7.416], [3.048, 4.161, 20.309], [8.502, 0.723, 22.018], [6.085, 4.116, 22.995], [0.554, 4.172, 20.826], [1.81, 5.862, 23.972], [5.063, 5.872, 21.314], [2.54, 2.439, 18.568], [1.48, 5.878, 20.222], [8.838, 7.593, 16.474], [1.649, 5.903, 16.422], [9.729, 3.046, 15.922], [8.488, 7.494, 21.981], [9.495, 0.614, 23.75], [7.463, 2.379, 20.299], [8.292, 3.955, 18.102], [6.083, 0.615, 23.002], [8.281, 2.363, 24.096], [3.139, 7.614, 23.933], [6.973, 5.868, 22.377], [1.614, 7.879, 17.338], [2.194, 5.353, 18.341], [1.81, 9.359, 23.975], [4.022, 7.64, 22.047], [6.973, 2.365, 22.377], [1.611, 2.489, 20.32], [8.279, 5.858, 24.092], [7.413, 5.609, 20.354], [5.262, 6.91, 18.622], [2.504, 0.621, 20.545], [9.954, 5.916, 19.577], [9.497, 4.114, 23.737], [4.706, 8.18, 14.149], [6.485, 2.46, 18.345], [3.135, 0.612, 23.923], [0.058, 2.356, 23.033], [5.212, 5.503, 14.558], [6.973, 9.366, 22.38], [8.494, 4.07, 22.008], [4.993, 2.345, 21.589], [8.278, 9.36, 24.103], [0.057, 5.861, 23.036], [0.057, 9.36, 23.045], [6.082, 7.616, 23.004], [0.77, 4.109, 24.81], [4.062, 4.095, 22.112], [4.037, 0.615, 22.09], [3.853, 7.892, 17.754], [9.091, 4.139, 20.009], [9.56, 1.045, 16.621], [4.995, 1.274, 18.627], [9.495, 7.614, 23.745], [9.175, 7.834, 20.022], [3.137, 4.116, 23.922], [2.591, 5.933, 22.103], [0.991, 0.735, 16.947], [2.55, 9.226, 22.101], [10.155, 2.117, 19.8], [3.576, 6.631, 16.226], [2.87, 0.786, 14.338], [5.0, 9.388, 21.53], [0.77, 0.614, 24.819], [8.766, 0.614, 19.948], [0.642, 7.68, 20.735], [7.261, 8.278, 15.125], [8.746, 0.528, 15.021], [1.809, 2.361, 23.97], [0.769, 7.608, 24.817], [7.706, 9.385, 20.47], [1.792, 9.257, 20.094], [2.787, 9.811, 18.252], [8.259, 7.632, 18.284], [2.586, 2.459, 22.166], [1.917, 7.035, 14.382], [10.258, 9.725, 19.671], [8.011, 9.801, 12.754], [3.705, 1.272, 16.216], [3.794, 3.881, 16.785], [0.433, 3.245, 14.558], [1.483, 4.437, 15.214], [9.843, 7.974, 14.425], [3.494, 4.018, 18.504], [10.105, 3.715, 13.113], [8.948, 4.534, 16.542], [5.313, 4.098, 18.978], [10.079, 5.957, 16.728], [8.285, 8.312, 13.592], [1.624, 9.542, 14.903], [3.082, 7.656, 20.013], [7.623, 10.094, 10.979], [5.931, -0.013, 14.584], [3.383, 0.971, 17.979], [6.895, 5.637, 14.101], [1.143, 9.494, 16.793], [7.961, 5.558, 15.463], [2.173, 6.925, 11.108], [3.828, 6.691, 14.432], [9.857, 9.286, 16.772], [6.086, 2.659, 16.376], [4.72, 4.183, 13.393], [5.828, 5.658, 19.591], [7.45, 0.547, 13.915], [8.107, 1.036, 18.076]]}, "run_times": ["melt and quench of 2 cells with the learned potential PET-MAD, 64 runs (174 atoms): 3,056 to 6,190 s each on 4 vCPUs (AMD EPYC).", "r²SCAN relaxation, 128 runs (174 atoms): 103 to 1,002 s each on 16 vCPUs (AMD EPYC, Intel Xeon).", "HSE06 single point, 4 runs (174 atoms): 357 to 930 s each on 16 vCPUs (AMD EPYC, Intel Xeon)."]}